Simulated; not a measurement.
{"formula": "V5Fe4Ru", "space_group": "P4/mmm", "property": "Bader charges", "method": {"name": "r²SCAN, with Bader's analysis of the density", "program": "our DFT code", "known_error": "In our tests on over 100 crystals, our DFT code's and VASP's mean charges of an element differed by 0.01 e in the median, and by about 0.3 e at most, in perchlorates, where our DFT code's match a calculation with all the electrons."}, "notes": ["Sites are numbered by element in the order of the structure's list, and are given only where an element's atoms differ by 0.05 e or more.", "A Bader charge is not an oxidation state: in a salt it's usually smaller, and in an alloy it also counts how the atoms share the space.", "Our own script averages the atoms' charges, and gives any maximum of the density on a bond between two like atoms of a non-metal or metalloid to those atoms.", "Electrons between the atoms, as in an electride, count as an atom's unless the density has a maximum there.", "The remaining notes are on the crystal's structure and ground state.", "r²SCAN puts the magnetic metals Cr, Fe and Co too low in energy beside many of their compounds, so one that has been made can seem unstable, most of all where that element is among its competing phases.", "r²SCAN can give a metal moments that are too large, or that the real one lacks, and can choose the wrong order."], "values": {"mean_charges_e": {"V": 0.86, "Fe": -0.77, "Ru": -1.2}, "charges_of_unlike_sites_e": {"V1": 0.8, "V2": 0.8, "V3": 0.94}, "mean_basin_volumes_Å3": {"V": 10.4, "Fe": 14.4, "Ru": 17.7}}, "structure": {"cell": {"a": 2.941, "c": 14.732}, "sites": [["V", "1a", 0, 0, 0], ["V", "2g", 0, 0, 0.1987], ["V", "2g", 0, 0, 0.3956], ["Fe", "2h", 0.5, 0.5, 0.0997], ["Fe", "2h", 0.5, 0.5, 0.299], ["Ru", "1d", 0.5, 0.5, 0.5]], "relaxed_in": "r²SCAN", "starting_structure": "a calculated one from the Alexandria database"}, "ground_state": {"method": "r²SCAN", "program": "our DFT code", "energy_above_hull_meV_per_atom": 104, "magnetic_order": "ferrimagnetic"}, "run_times": {"this_property": ["Our DFT code, r²SCAN single point with Bader charges (10 atoms, 676 k-points, spin-polarised): 3.4 min on 4 vCPUs (Intel Xeon)."]}}